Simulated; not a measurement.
{"formula": "Al4VO7", "space_group": "Cmcm", "property": "magnetic ground state among collinear orders", "method": {"name": "r²SCAN+U (U = 1 eV on V)", "program": "dft", "known_error": "On oxides and halides with a U in our tests, it told rightly whether a magnet has a net moment or is an antiferromagnet in 158 of 184, missed measured ordered moments by 0.3 μB on average, and gave an order to 10 of 11 that really have none. Its competing phases and elements may have used one too. Put on one zero, their energies agreed within 0.13 meV per atom in nine of ten, but about one magnetic run in fifty ended in another state."}, "notes": ["The moments are spins alone, and a site's is that within a sphere whose radius is about 0.4 of its atom's shortest bond.", "In our tests on oxides, the gap in r²SCAN with a U missed measured ones by 0.5 eV on average, and was about as often too wide as too narrow."], "caution": "Some of these results are doubtful; see the notes after them.", "values": {"magnetic_order": "antiferromagnetic", "kind_of_order_is_decided_in_this_method": true, "net_moment_μB_per_formula_unit": 0.0, "site_moments_μB": {"V": [2.27, -2.27]}, "list_of_orders": [{"order": "the ground state's order (spins opposed in all of the V–V pairs at 4.44 Å, all at 4.91 Å, all at 7.07 Å and none at 7.34 Å)", "energy_meV_per_magnetic_atom": -1.4}, {"order": "spins opposed in all of the V–V pairs at 4.44 Å, all at 4.91 Å, none at 7.07 Å and all at 7.34 Å", "energy_meV_per_magnetic_atom": -1.3}, {"order": "spins opposed in none of the V–V pairs at 4.44 Å, all at 4.91 Å, half at 7.07 Å and half at 7.34 Å", "energy_meV_per_magnetic_atom": -1.1}, {"order": "spins opposed in half of the V–V pairs at 4.44 Å, half at 4.91 Å, half at 7.07 Å and all at 7.34 Å", "energy_meV_per_magnetic_atom": -1.0}, {"order": "parallel spins", "energy_meV_per_magnetic_atom": 0}]}, "structure": {"cell": {"a": 12.802, "b": 7.168, "c": 5.991}, "sites": [["Al", "8e", 0.1948, 0, 0], ["Al", "8g", 0.1126, 0.3424, 0.25], ["V", "4c", 0, 0.771, 0.25], ["O", "4c", 0, 0.4787, 0.25], ["O", "8g", 0.2294, 0.4812, 0.25], ["O", "16h", 0.1168, 0.199, 0.0134]], "relaxed_in": "r²SCAN+U (U = 1 eV on V)", "starting_structure": "a calculated one from the Alexandria database"}, "ground_state": {"method": "r²SCAN+U", "program": "dft", "energy_above_hull_meV_per_atom": 103}, "notes_on_the_results": {"notes": ["By their coarse meshes of k-points, the list's energies can be several meV off.", "The lowest calculated mixture of competing phases rests on the fitted energy of V, with which that metal's compounds are usually off by 0.1 eV for each of its atoms, and seldom by over 0.3. Alloys and other metal-rich compounds of V are left out in r²SCAN+U, and one of them might lower the mixture.", "Spins are opposed in all of the V–V pairs at 4.44 Å and in all at 4.91 Å. The spins form alternating (001) layers, 3.0 Å apart.", "This is the lowest state found from ten collinear starts. The list's distances and energies, per V, are from rougher runs with fewer k-points, on the structure relaxed from parallel spins. With the full k-points, and relaxed only where that promised a gain, this state lies 1.4 meV per V below parallel spins. Relaxing this order promised next to no gain, so its structure is the one to which the parallel start relaxed. The list leaves out further states, from −1.0 up."]}}